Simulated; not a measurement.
{"formula": "CuZnV2O7", "space_group": "C2", "property": "effective masses", "method": {"name": "r²SCAN without spin–orbit coupling or phonons, as the bare bands' conductivity masses, averaged over each edge's carriers at 300 K", "program": "The DFT code and BoltzTraP2 26.3.1", "known_error": "We have no test on magnets or on bands as narrow as its electrons' and holes', whose masses depend strongly on the functional, and whose real carriers often hop as small polarons."}, "notes": ["A carrier's mass is the harmonic mean over directions.", "The distance to the next band is the least at one k-point, among the states within 0.1 eV of the edge.", "A density-of-states mass is that of one band with both spins which would hold as many carriers.", "The moments are held in their order, which a real crystal may have lost at 300 K. Another order, even of nearly the same energy, can halve or double a heavy mass.", "Coordinates of k are in the reciprocal axes of the conventional cell.", "The remaining notes are on the crystal's structure and ground state.", "r²SCAN can choose the wrong magnetic order, or give one to a crystal that really has none."], "caution": "Some of these results are doubtful; see the notes after them.", "values": {"electron_mass_mₑ": 3.4, "electron_masses_by_direction_mₑ": {"along c": 2.1, "along b": 3.0, "normal to the bc plane": 12}, "electron_density_of_states_mass_mₑ": 3.1, "effective_density_of_conduction_states_at_300_K_per_cm3": 1.4e+20, "conduction_bottom_at": "near k = (0.28, 0, −0.49)", "distance_to_the_next_conduction_band_of_its_spin_eV": 0.09, "distance_to_the_conduction_bottom_of_the_other_spin_eV": 1.05, "hole_mass_mₑ": 18, "hole_masses_by_direction_mₑ": {"along b": 13, "at 11° from a": 17, "at 11° from the normal to the ab plane": 28}, "hole_density_of_states_mass_mₑ": 8.4, "effective_density_of_valence_states_at_300_K_per_cm3": 6.2e+20, "valence_top_at": "zone-boundary point k = (1, 0, −0.5)", "distance_to_the_next_valence_band_of_its_spin_eV": 0.01, "distance_to_the_valence_top_of_the_other_spin_eV": 0.09}, "structure": {"cell": {"a": 7.597, "b": 8.092, "c": 10.089, "beta": 110.5}, "sites": [["Cu", "4c", 0.197, 0, 0.2369], ["Zn", "4c", 0.1636, 0.8539, 0.7289], ["V", "4c", 0.2254, 0.6544, 0.036], ["V", "4c", 0.2387, 0.1866, 0.5435], ["O", "2a", 0, 0.564, 0], ["O", "2b", 0, 0.2428, 0.5], ["O", "4c", 0.1209, 0.8399, 0.3532], ["O", "4c", 0.1133, 0.0309, 0.8508], ["O", "4c", 0.2376, 0.1809, 0.1246], ["O", "4c", 0.2146, 0.6602, 0.6097], ["O", "4c", 0.2239, 0.511, 0.367], ["O", "4c", 0.2717, 0.3368, 0.8885]], "relaxed_in": "r²SCAN", "starting_structure": "a calculated one from the Materials Project"}, "ground_state": {"method": "r²SCAN", "program": "dft", "energy_above_hull_meV_per_atom": 3, "magnetic_order": "ferromagnetic"}, "notes_on_the_results": {"notes": ["HSE06 puts the valence top near k = (0, 0.4, 0), so the holes' masses may differ from these.", "The gap of these bands, 1.28 eV, is well under HSE06's, 3.33, but HSE06 can overstate the gaps of such compounds, so either may be the nearer.", "The remaining notes are on the crystal's structure and ground state.", "Without a U, the gap in r²SCAN of a compound with moments on an open d shell can be several times too narrow."]}, "run_times": {"this_property": ["r²SCAN single point with band energies, 6 runs (22 atoms, 144 k-points, spin-polarised): from 39 s (bands at 1 k-point) to 2.5 min (bands at 320 k-points) on 16 vCPUs (AMD EPYC), summing to 8.6 min.", "BoltzTraP2, band interpolation and Boltzmann transport (22 atoms, 9 bands, 374 irreducible k-points): 7 s on 4 vCPUs (AMD EPYC).", "Together these used 2.3 vCPU-hours."]}}